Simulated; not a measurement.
{"formula": "Li4CoPtO6", "space_group": "C2", "property": "electric field gradients and quadrupole couplings", "method": {"name": "r²SCAN+U (U = 2.3 eV on Co)", "program": "dft", "known_error": "In our tests on 74 crystals, none a known magnet or with a U, 83 quadrupole couplings lay typically 10% from the measured ones, but small ones can be far off, and in four salts with nearly degenerate d orbitals Fe's Mössbauer splittings were mostly 1.6 to 3 times too large."}, "notes": ["The gradients are for atoms at rest. Vzz is the tensor's principal value of largest size. A coupling is the size of eQVzz/h, for the isotope's tabulated quadrupole moment Q (Stone, IAEA, INDC(NDS)-0833, 2021). A site's number counts its element's sites in the structure's order.", "Spin–orbit coupling is left out, which can move the gradients at and beside Pt. In our tests it moved some heavy elements' by next to nothing, and Bi's in Bi₂Se₃ by over half.", "The gradients are those of the magnetic state, whose order, uneven filling of the orbitals or slight distortion can give a site a gradient or an asymmetry that the structure's symmetry forbids. Where it makes a site's atoms differ, the largest is given. An NQR line leaves out the hyperfine field of that order, which would split it.", "The remaining notes are on the crystal's structure and ground state.", "In our tests on oxides, the gap in r²SCAN with a U missed measured ones by 0.5 eV on average, and was about as often too wide as too narrow.", "r²SCAN+U can choose the wrong magnetic order, or give one to a crystal that really has none."], "caution": "Some of these results are doubtful; see the notes after them.", "values": {"sites": {"Li1": {"Vzz_1e21_V_per_m2": -0.044, "asymmetry": 0.82, "isotope": "7Li", "quadrupole_coupling_size_MHz": 0.042, "highest_NQR_line_MHz": 0.023}, "Li2": {"Vzz_1e21_V_per_m2": 0.121, "asymmetry": 0.17, "isotope": "7Li", "quadrupole_coupling_size_MHz": 0.117, "highest_NQR_line_MHz": 0.059}, "Li3": {"Vzz_1e21_V_per_m2": -0.145, "asymmetry": 0.1, "isotope": "7Li", "quadrupole_coupling_size_MHz": 0.14, "highest_NQR_line_MHz": 0.07}, "Li4": {"Vzz_1e21_V_per_m2": 0.009, "asymmetry": 0.19, "isotope": "7Li", "quadrupole_coupling_size_MHz": 0.0091, "highest_NQR_line_MHz": 0.0046}, "Co": {"Vzz_1e21_V_per_m2": 15.0, "asymmetry": 0.03, "Vzz_axis": "at 56° to its shortest bond (to O)", "isotope": "59Co", "quadrupole_coupling_size_MHz": 153, "highest_NQR_line_MHz": 32.7}, "Pt": {"Vzz_1e21_V_per_m2": null}, "O1": {"Vzz_1e21_V_per_m2": -11.7, "asymmetry": 0.44, "isotope": "17O", "quadrupole_coupling_size_MHz": 7.27, "highest_NQR_line_MHz": 2.11}, "O2": {"Vzz_1e21_V_per_m2": -12.0, "asymmetry": 0.46, "isotope": "17O", "quadrupole_coupling_size_MHz": 7.41, "highest_NQR_line_MHz": 2.14}, "O3": {"Vzz_1e21_V_per_m2": -12.1, "asymmetry": 0.42, "isotope": "17O", "quadrupole_coupling_size_MHz": 7.49, "highest_NQR_line_MHz": 2.18}}}, "structure": {"cell": {"a": 5.027, "b": 8.72, "c": 4.995, "beta": 109.59}, "sites": [["Li", "2a", 0, 0, 0], ["Li", "2a", 0, 0.3252, 0], ["Li", "2a", 0, 0.6735, 0], ["Li", "2b", 0, 0.1645, 0.5], ["Co", "2b", 0, 0.8318, 0.5], ["Pt", "2b", 0, 0.4985, 0.5], ["O", "4c", 0.2267, 0.6736, 0.7295], ["O", "4c", 0.2375, 0.8353, 0.275], ["O", "4c", 0.2374, 0.9856, 0.7284]], "relaxed_in": "r²SCAN+U (U = 2.3 eV on Co)", "starting_structure": "a calculated one from the Open Quantum Materials Database"}, "ground_state": {"method": "r²SCAN+U", "program": "dft", "energy_above_hull_meV_per_atom": 3, "magnetic_order": "ferromagnetic", "kind_of_order_is_decided_in_this_method": false}, "notes_on_the_results": {"notes": ["In 10²¹ V/m², Vzz comes out as +0.76 (asymmetry 0.50) at Pt. That isn't given as a value, since it's what is left of large parts that cancel, on which our codes have disagreed.", "By Löwdin's projections, Co's d orbitals hold 7.08 electrons, and dxy + dx²−y² − (dxz + dyz)/2 − dz² is +0.48, with z along the axis of Vzz. These counts move charge from anions to cations, so they compare only between sites with like neighbours, and to about 0.03 electron. A positive imbalance makes Vzz more positive, but uneven p orbitals, which aren't counted, often outweigh it.", "Where the asymmetry is near 1, Vzz's sign and axis say little.", "The remaining notes are on the crystal's structure and ground state.", "The magnetic order is undecided, since the lowest states are too close to rank with confidence.", "The electrons with a U may settle in several states, and this is the lowest that a search found in this cell."]}, "run_times": {"this_property": ["r²SCAN+U single point with electric field gradients (12 atoms, 448 k-points, spin-polarised): 32 s on 16 vCPUs (AMD EPYC).", "r²SCAN+U single point (12 atoms, 448 k-points, spin-polarised): 69 s on 16 vCPUs (Intel Xeon).", "Together these used 27 vCPU-minutes."]}}